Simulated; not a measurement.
{"material": "amorphous SiO₂/largely crystalline HfO₂ with an oxide layer of 50% Ba and 50% Pa", "family": "dipole layers between amorphous silica and largely crystalline hafnia", "design": {"dopant": "Ba", "codopant": "Pa", "share": 50}, "added_cations_1e14_per_cm2": {"Ba": 3.63, "Pa": 3.63}, "method": "Learned potentials made this structure. NEP89 quenched the two films, and PET-MAD relaxed them, and then, with every mass set to 25 u, melted the middle of the stack at 5000 K, held it at 3200 K for 4.5 ps, cooled it to 1400 K in 9 ps and then to 100 K, and relaxed it. r²SCAN at 500 eV (PAW, Γ point, dipole correction) then relaxed it for up to 12 steps, towards 0.12 eV/Å. Atoms tagged 0 stayed where the potentials put them, and those tagged 2 moved as one body. The undoped stacks' and crystalline oxides' values were calculated beforehand in the DFT code, with the same PAW files. A threshold shift is the vacuum step of a blank, which is the same stack with a layer of HfO₂, less this stack's.", "check_against_measurements": "This method missed its check: for six elements, differences between mean shifts were 0.32 V off, where 0.25 was allowed and predicting no change gives 0.44. That supports a large change's direction, and not its size. The other quantities are unchecked. No measured shift was compared for Ba. No measured shift was compared for Pa.", "limits": "There is no silicon channel, gate metal or fixed charge, and the layer was put at the interface by hand. The potentials have no explicit long-range electrostatics. PET-MAD's energies favour large dipoles more than r²SCAN's do, so it probably exaggerates differences between layers. The slab's free faces can set its gap. The melt's height is fixed by an assumed volume for each oxide, which the added thickness mostly repeats.", "note": "This is one small glass. Its step scatters from glass to glass by 0.6 to 1.2 V, depending on the layer, so only the mean of many is a prediction. A state's shares are as the DFT code divides it among the atoms, and another division would give other shares.", "zero_of_the_shifts": "The blank only adds HfO₂ to HfO₂, which should shift nothing, yet its vacuum step lies 0.26 ± 0.05 V from that of the stack with no layer, for an unknown cause. So the zero of these shifts is unsure by about that much, and those from the blank were mostly more negative than the measured ones.", "threshold_shift_of_all_cells_V": {"mean": -0.665, "standard_error": 0.073, "cells": 128, "mean_from_the_stack_with_no_layer": -0.401}, "r2SCAN": {"vacuum_step_hafnia_less_silica_eV": -1.122, "slab_gap_eV": 3.424, "highest_filled_state_shares": {"O": 0.87, "Si": 0.01, "Hf": 0.01, "Ba": 0.02, "Pa": 0.08}, "lowest_empty_state_shares": {"O": 0.1, "Si": 0.0, "Hf": 0.01, "Ba": 0.0, "Pa": 0.89}, "threshold_shift_V": -0.774, "largest_force_left_eV_per_angstrom": 0.952, "dopants": {"Ba": {"effective_coordination_number": 6.09, "oxygen_bond_angstrom": 2.725, "share_of_its_oxygens_on_Si": 0.55, "share_of_its_oxygens_on_Hf": 0.25}, "Pa": {"effective_coordination_number": 4.71, "oxygen_bond_angstrom": 2.124, "share_of_its_oxygens_on_Si": 0.18, "share_of_its_oxygens_on_Hf": 0.53}}, "Si_O_Si_bridges": 44, "oxygens_on_one_Si": 8, "O_O_bonds": 0}, "structure_from_the_learned_potentials": {"cell_angstrom": [10.5, 10.5, 30.0], "elements": "O O O O Si Si O Si Si Si Si O O Si O O O O Si O O O Si O O O Si Si O Si Si Si Si O O O O Si O O O Si O Si O O O O Si O O O O O O Si Si O Si O O O O O Si O O O O Si O O Hf O O O O O O O O O O O O O O Hf O Hf O Hf O O Hf O O O O O Hf Hf O Hf O O O O O Hf O Hf Hf Hf O Hf O Hf O Hf O O O O O O Hf Hf Hf O Hf O O O Hf Hf Hf O O O O Hf Hf O O O Ba O O O Ba O Ba Pa O O O O Ba Pa O O Pa Pa O O", "tags": "1110011010111111010010010010010001010111011110111000001101001110101001011121111211222112221122121211212122222221122212121212111222121121211211121111111111111111111111", "positions_angstrom": [[0.028, 6.245, 13.188], [7.966, 4.443, 19.23], [8.819, 6.408, 15.177], [1.158, 9.436, 7.375], [10.282, 9.322, 8.181], [5.356, 6.458, 12.785], [3.831, 10.259, 13.253], [3.871, 9.848, 6.689], [9.566, 5.343, 14.143], [7.702, 5.45, 6.64], [3.91, 0.132, 9.606], [3.534, 6.673, 10.394], [10.319, 4.293, 9.448], [7.241, 6.918, 15.343], [4.842, 8.002, 12.742], [10.065, 3.595, 11.932], [6.388, 6.367, 6.441], [0.478, 0.001, 11.993], [8.786, 3.986, 9.033], [4.925, 8.612, 6.519], [0.836, 2.055, 10.227], [4.45, 1.598, 9.01], [5.206, 7.167, 7.202], [8.453, 0.241, 11.282], [5.641, 7.363, 8.767], [8.546, 9.056, 5.601], [2.164, 5.802, 10.255], [4.771, 2.083, 7.497], [7.656, 3.997, 5.906], [0.602, 3.564, 10.693], [1.164, 9.407, 5.763], [3.706, 4.853, 8.097], [9.131, 0.048, 6.004], [4.89, 4.872, 9.241], [3.899, 6.18, 7.162], [7.943, 3.716, 10.42], [9.299, 10.493, 7.634], [8.679, 4.409, 11.693], [6.746, 2.189, 12.457], [8.31, 4.671, 13.266], [9.624, 7.906, 7.72], [9.745, 9.791, 11.222], [0.954, 6.805, 10.684], [7.484, 0.783, 12.533], [4.895, 9.889, 10.674], [0.422, 7.996, 5.355], [2.599, 0.317, 10.485], [6.014, 6.252, 11.266], [5.099, 6.347, 9.94], [3.931, 3.467, 7.265], [6.352, 2.299, 7.365], [4.395, 0.877, 6.454], [0.125, 0.099, 5.297], [2.744, 9.601, 5.504], [9.58, 8.336, 11.911], [1.517, 1.094, 11.365], [9.46, 7.758, 6.085], [8.982, 5.924, 11.146], [7.792, 2.586, 6.711], [8.871, 6.288, 5.864], [6.449, 6.376, 14.033], [6.426, 0.879, 16.125], [4.309, 2.58, 15.133], [8.246, 1.367, 5.722], [4.941, 9.607, 12.333], [8.867, 2.793, 7.923], [1.998, 1.953, 12.588], [2.251, 5.004, 8.796], [7.91, 5.144, 8.246], [10.173, 6.859, 11.705], [3.472, 9.816, 8.277], [10.341, 9.493, 9.753], [1.869, 2.577, 19.432], [3.268, 7.913, 19.047], [1.522, 9.589, 24.7], [5.644, 5.901, 20.099], [8.458, 0.985, 19.151], [8.445, 2.621, 21.035], [5.712, 2.756, 20.463], [6.765, 6.091, 24.703], [5.74, 9.633, 20.812], [8.901, 7.154, 18.742], [1.837, 7.838, 22.883], [9.58, 9.594, 24.65], [9.576, 6.098, 24.657], [0.756, 8.127, 18.907], [3.247, 9.604, 21.037], [5.617, 0.841, 24.271], [4.367, 4.348, 22.69], [8.209, 6.094, 23.181], [5.629, 3.219, 17.732], [4.695, 7.851, 20.496], [4.367, 0.841, 22.685], [7.093, 4.343, 22.887], [7.189, 2.579, 18.929], [7.092, 0.842, 22.887], [3.284, 6.178, 21.046], [4.323, 6.101, 24.648], [1.687, 8.284, 16.052], [9.798, 9.019, 15.279], [5.621, 4.342, 24.274], [4.692, 0.895, 20.587], [7.091, 7.843, 22.889], [4.432, 4.361, 20.614], [1.84, 0.841, 22.883], [9.619, 0.842, 22.697], [9.579, 2.592, 24.652], [6.766, 9.593, 24.703], [1.838, 4.345, 22.877], [2.955, 9.59, 23.167], [4.324, 9.594, 24.64], [9.824, 7.75, 20.544], [1.944, 9.699, 19.508], [0.374, 0.84, 24.278], [9.618, 4.345, 22.698], [5.617, 7.842, 24.275], [5.919, 0.756, 18.864], [0.375, 4.341, 24.278], [3.27, 0.908, 19.133], [0.372, 7.84, 24.281], [8.47, 9.436, 20.873], [1.521, 6.087, 24.701], [0.518, 6.015, 20.508], [1.522, 2.594, 24.694], [2.973, 4.402, 19.183], [3.235, 2.583, 21.057], [9.864, 0.906, 20.609], [2.958, 6.092, 23.169], [8.207, 9.593, 23.179], [4.324, 2.593, 24.639], [9.577, 4.328, 20.581], [6.766, 2.592, 24.698], [6.771, 6.12, 16.699], [10.186, 1.098, 16.081], [8.209, 2.592, 23.177], [7.161, 6.229, 18.696], [2.956, 2.594, 23.165], [0.741, 0.827, 19.046], [8.446, 9.39, 17.632], [9.62, 7.839, 22.697], [0.141, 3.769, 18.864], [1.996, 6.24, 19.196], [7.24, 9.745, 19.256], [4.366, 7.841, 22.687], [2.003, 2.587, 17.29], [6.45, 10.036, 12.754], [4.251, 2.963, 12.386], [4.298, 5.359, 13.132], [8.45, 0.811, 13.853], [1.916, 4.443, 11.146], [6.724, 3.428, 15.042], [6.16, 8.028, 18.917], [4.234, 8.344, 15.485], [10.469, 7.681, 16.776], [0.499, 2.59, 20.953], [8.515, 6.156, 21.098], [1.029, 5.954, 17.455], [0.499, 9.59, 20.9], [1.561, 0.21, 14.506], [4.35, 1.676, 16.931], [3.44, 10.477, 16.441], [8.344, 2.869, 17.127], [10.414, 2.965, 16.856], [8.226, 10.393, 15.779], [10.272, 4.25, 15.038], [6.964, 8.474, 15.453]]}, "structure_after_r2SCAN": {"cell_angstrom": [10.5, 10.5, 30.0], "elements": "O O O O Si Si O Si Si Si Si O O Si O O O O Si O O O Si O O O Si Si O Si Si Si Si O O O O Si O O O Si O Si O O O O Si O O O O O O Si Si O Si O O O O O Si O O O O Si O O Hf O O O O O O O O O O O O O O Hf O Hf O Hf O O Hf O O O O O Hf Hf O Hf O O O O O Hf O Hf Hf Hf O Hf O Hf O Hf O O O O O O Hf Hf Hf O Hf O O O Hf Hf Hf O O O O Hf Hf O O O Ba O O O Ba O Ba Pa O O O O Ba Pa O O Pa Pa O O", "tags": "1110011010111111010010010010010001010111011110111000001101001110101001011121111211222112221122121211212122222221122212121212111222121121211211121111111111111111111111", "positions_angstrom": [[0.161, 6.334, 13.078], [8.218, 5.04, 18.976], [9.044, 6.793, 15.042], [1.158, 9.436, 7.375], [10.282, 9.322, 8.181], [5.507, 6.62, 12.835], [3.978, 10.485, 13.248], [3.871, 9.848, 6.689], [9.717, 5.565, 14.146], [7.702, 5.45, 6.64], [3.909, 0.131, 9.598], [3.522, 6.678, 10.431], [10.318, 4.298, 9.448], [7.517, 7.365, 15.282], [4.858, 8.118, 12.811], [10.083, 3.541, 11.938], [6.388, 6.367, 6.441], [0.502, 0.035, 11.988], [8.786, 3.986, 9.033], [4.925, 8.612, 6.519], [0.862, 2.074, 10.181], [4.45, 1.598, 9.01], [5.206, 7.167, 7.202], [8.517, 0.348, 11.181], [5.641, 7.363, 8.767], [8.546, 9.056, 5.601], [2.141, 5.836, 10.228], [4.771, 2.083, 7.497], [7.656, 3.997, 5.906], [0.61, 3.572, 10.688], [1.164, 9.407, 5.763], [3.706, 4.853, 8.097], [9.131, 0.048, 6.004], [4.878, 4.902, 9.267], [3.899, 6.18, 7.162], [7.966, 3.742, 10.435], [9.299, 10.493, 7.634], [8.703, 4.377, 11.758], [6.983, 2.357, 12.503], [8.479, 4.758, 13.364], [9.624, 7.906, 7.72], [9.773, 9.839, 11.192], [0.917, 6.852, 10.562], [7.596, 0.88, 12.471], [4.901, 9.889, 10.652], [0.422, 7.996, 5.355], [2.6, 0.298, 10.474], [6.041, 6.422, 11.266], [5.091, 6.388, 9.965], [3.931, 3.467, 7.265], [6.352, 2.299, 7.365], [4.395, 0.877, 6.454], [0.125, 0.099, 5.297], [2.744, 9.601, 5.504], [9.533, 8.37, 11.834], [1.532, 1.118, 11.323], [9.46, 7.758, 6.085], [8.988, 5.9, 11.178], [7.792, 2.586, 6.711], [8.871, 6.288, 5.864], [6.649, 6.722, 14.054], [6.112, 0.88, 16.051], [4.194, 2.671, 15.037], [8.246, 1.367, 5.722], [4.994, 9.701, 12.316], [8.867, 2.793, 7.923], [2.046, 2.027, 12.498], [2.251, 5.004, 8.796], [7.91, 5.144, 8.246], [10.171, 6.9, 11.624], [3.472, 9.816, 8.277], [10.396, 9.527, 9.741], [2.165, 3.396, 19.362], [3.719, 8.58, 18.914], [1.846, 10.34, 24.603], [5.984, 6.595, 20.075], [8.689, 1.722, 19.154], [8.773, 3.382, 20.998], [5.994, 3.498, 20.29], [7.088, 6.841, 24.605], [6.024, 10.399, 20.872], [9.327, 7.862, 18.575], [2.16, 8.589, 22.786], [9.903, 10.344, 24.553], [9.9, 6.848, 24.56], [1.202, 8.739, 18.635], [3.526, 10.384, 20.797], [5.941, 1.592, 24.174], [4.69, 5.099, 22.593], [8.532, 6.845, 23.084], [5.74, 3.655, 17.424], [5.016, 8.588, 20.452], [4.69, 1.592, 22.588], [7.416, 5.094, 22.79], [7.323, 3.225, 18.64], [7.415, 1.593, 22.789], [3.609, 6.935, 20.969], [4.646, 6.852, 24.551], [2.048, 8.453, 15.509], [10.067, 9.436, 15.698], [5.944, 5.093, 24.177], [4.936, 1.642, 20.536], [7.414, 8.593, 22.792], [4.772, 5.085, 20.549], [2.163, 1.592, 22.786], [9.942, 1.593, 22.599], [9.902, 3.343, 24.554], [7.089, 10.343, 24.606], [2.161, 5.095, 22.78], [3.278, 10.341, 23.07], [4.647, 10.344, 24.543], [10.222, 8.492, 20.363], [2.352, 10.456, 19.045], [0.698, 1.591, 24.18], [9.942, 5.095, 22.6], [5.94, 8.592, 24.178], [6.102, 1.415, 18.804], [0.698, 5.092, 24.181], [3.538, 1.827, 19.082], [0.696, 8.59, 24.184], [8.814, 10.176, 20.863], [1.844, 6.838, 24.604], [0.835, 6.741, 20.41], [1.845, 3.345, 24.597], [3.315, 5.125, 19.125], [3.533, 3.343, 21.007], [10.194, 1.604, 20.497], [3.281, 6.843, 23.072], [8.53, 10.343, 23.082], [4.648, 3.344, 24.542], [9.825, 5.011, 20.451], [7.089, 3.343, 24.601], [7.061, 6.763, 16.737], [10.394, 1.563, 15.89], [8.532, 3.343, 23.08], [7.568, 6.958, 18.75], [3.28, 3.344, 23.068], [0.976, 1.658, 18.842], [8.316, 10.131, 17.623], [9.943, 8.59, 22.6], [0.345, 4.433, 18.694], [2.405, 7.001, 19.177], [7.463, 10.51, 19.387], [4.69, 8.591, 22.59], [2.263, 3.204, 17.195], [6.511, 10.179, 12.621], [4.338, 2.93, 12.294], [4.73, 5.299, 13.245], [8.599, 0.742, 13.769], [1.891, 4.501, 11.15], [6.507, 4.023, 14.979], [6.537, 8.729, 19.019], [4.598, 8.977, 15.715], [10.97, 7.898, 16.565], [0.81, 3.342, 20.852], [8.774, 6.878, 20.893], [1.676, 6.48, 17.386], [0.804, 10.3, 20.524], [1.622, 0.328, 14.445], [4.348, 2.026, 16.885], [3.095, 10.732, 17.144], [8.403, 3.043, 16.84], [10.607, 3.245, 16.9], [8.284, 10.902, 15.818], [10.494, 4.701, 15.215], [7.321, 8.936, 15.239]]}, "run_times": ["melt and quench of 2 cells with the learned potential PET-MAD, 64 runs (166 atoms): 2,533 to 7,048 s each on 4 vCPUs (AMD EPYC, Intel Xeon).", "r²SCAN relaxation, 128 runs (166 atoms): 292 to 1,799 s each on 16 vCPUs (AMD EPYC, Intel Xeon).", "HSE06 single point, 4 runs (166 atoms): 450 to 884 s each on 16 vCPUs (AMD EPYC, Intel Xeon)."]}